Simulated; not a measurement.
{"formula": "Mg14HfCu", "space_group": "Amm2", "property": "orbital make-up of the electronic states", "method": {"name": "r²SCAN, with Löwdin's projections of the states", "program": "our DFT code", "known_error": "In our tests on 61 crystals, our DFT code and VASP agreed within 0.05 eV on a centre and 1 point on a share nine times in ten, but another choice of orbitals often changes a share by 10 to 60% of itself, and typically moves a centre by 0.1 eV, or by 0.3 for an early metal's d and 0.7 for a metal's p."}, "notes": ["Our DFT code projects the states on free atoms' orbitals, made orthogonal by Löwdin's method, and our own script averages over energy, so counts and shares are approximate.", "A shell's centre is the mean energy of the middle 80% of its filled states, over all its element's atoms, and its marks are the means around their 10% and 90% points. Its count includes its share of the bonds, so a formally empty shell has one too.", "Energies are from the Fermi level, and states are counted down to −12 eV, or −17 for Hf 5d. A shell may have gaps between its marks, so its centre is a mean and needn't be a level. Weight in a distant band can pull a mark far out, and the centre too.", "Densities of states are of both spins, and are converged to about 5%, except beside narrow peaks and in dips. Those at the Fermi level are averaged over about 0.1 eV, so beside a steep edge they take in its tail.", "These states are calculated without spin–orbit coupling, which would split Hf 5d."], "caution": "Some of these results are doubtful; see the notes after them.", "values": {"filled_shells": {"Hf 5d": {"electrons_per_atom": 3.9, "centre_eV": -1.26, "lower_mark_eV": -3.4, "upper_mark_eV": -0.2}, "Cu 3d": {"electrons_per_atom": 9.8, "centre_eV": -2.87, "lower_mark_eV": -3.3, "upper_mark_eV": -2.3}}, "states_at_the_fermi_level_per_eV_per_atom": 0.39, "mean_states_per_eV_per_atom_in_ranges_from_the_fermi_level": {"−1.5 to 0 eV": 0.46, "−0.3 to 0 eV": 0.42, "0 to 0.3 eV": 0.4, "0 to 1.5 eV": 0.45}, "shares_at_the_fermi_level_percent": {"Hf 5d": 29, "Cu 3d": 2, "the rest": 69}, "states_at_the_fermi_level_per_eV_per_atom_of_its_element": {"Hf 5d": 1.84, "Cu 3d": 0.11}}, "structure": {"cell": {"a": 10.019, "b": 6.148, "c": 11.113}, "sites": [["Mg", "2a", 0, 0, 0], ["Mg", "2a", 0, 0, 0.4979], ["Mg", "4c", 0.2474, 0, 0.6615], ["Mg", "4c", 0.2769, 0, 0.1499], ["Mg", "4d", 0, 0.2452, 0.2488], ["Mg", "4e", 0.5, 0.2394, 0.7625], ["Mg", "8f", 0.258, 0.2489, 0.4139], ["Hf", "2b", 0.5, 0, 0.5114], ["Cu", "2b", 0.5, 0, 0.9857]], "relaxed_in": "r²SCAN", "starting_structure": "a calculated one from the Alexandria database"}, "ground_state": {"method": "r²SCAN", "program": "our DFT code", "energy_above_hull_meV_per_atom": 85, "magnetic_order": "none"}, "notes_on_the_results": {"notes": ["Within 1.5 eV of the Fermi level the density of states, per eV and atom and averaged over about 0.1 eV, is highest (0.54) at −0.80 eV. Within 1.5 eV of the Fermi level it is lowest (0.38) at +0.05 eV.", "The rest of the states lies in shells that aren't named, such as most elements' outer s, or in no orbital, as between the atoms. At the Fermi level it is so large that the named shells are a poor description. Most metals' empty p shells aren't projected on, so their neighbours' counts and shares take in part of that weight.", "The remaining notes are on the crystal's structure and ground state.", "Learned potentials relaxed some other structures of this formula and put them higher, and DFT didn't calculate them, so one may still be lower."]}, "run_times": {"this_property": ["Our DFT code, r²SCAN single point with density of states (16 atoms, 196 k-points, 1,008-point k-mesh for the density of states): 2.6 min on 16 vCPUs (Intel Xeon)."]}}